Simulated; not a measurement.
{"formula": "WMoSn", "space_group": "I4/mmm", "property": "electric field gradients and quadrupole couplings", "method": {"name": "r²SCAN", "program": "dft", "known_error": "In our tests on 74 crystals, 83 quadrupole couplings of various elements lay typically 10% from the measured ones, and within 25% four times in five, though small ones can be far off."}, "notes": ["The gradients are for atoms at rest. Vzz is the tensor's principal value of largest size. A coupling is the size of eQVzz/h, for the isotope's tabulated quadrupole moment Q (Stone, IAEA, INDC(NDS)-0833, 2021).", "Spin–orbit coupling is left out, which can move the gradients at and beside W and Sn. In our tests it moved some heavy elements' by next to nothing, and Bi's in Bi₂Se₃ by over half.", "We haven't compared a gradient at W with measurement, so the known error doesn't cover it.", "The remaining notes are on the crystal's structure and ground state.", "r²SCAN puts grey tin, the reference for Sn, about 0.1 eV per atom too far below white tin, the metal (against the real difference in Mehl et al., arXiv:2010.07168). So a metal's formation energy can be about 0.1 eV too high for each Sn atom, as our fit to measured intermetallics also finds, with a wide scatter. That changes its energy above the hull only where elemental Sn is a competing phase."], "caution": "Some of these results are doubtful; see the notes after them.", "structure": {"cell": {"a": 3.195, "c": 21.957}, "sites": [["W", "4e", 0, 0, 0.2126], ["Mo", "4e", 0, 0, 0.3529], ["Sn", "4e", 0, 0, 0.065]], "relaxed_in": "r²SCAN", "starting_structure": "a calculated one from the Alexandria database"}, "values": {"sites": {"W": {"Vzz_1e21_V_per_m2": 8.85, "asymmetry": 0.0}, "Mo": {"Vzz_1e21_V_per_m2": -1.43, "asymmetry": 0.0, "Vzz_axis": "along c", "isotope": "95Mo", "quadrupole_coupling_size_MHz": 0.763, "highest_NQR_line_MHz": 0.229}, "Sn": {"Vzz_1e21_V_per_m2": -6.69, "asymmetry": 0.0}}}, "ground_state": {"method": "r²SCAN", "program": "dft", "energy_above_hull_meV_per_atom": 47, "magnetic_order": "none"}, "notes_on_the_results": {"notes": ["By Löwdin's projections, Mo's d orbitals hold 5.51 electrons, and dxy + dx²−y² − (dxz + dyz)/2 − dz² is −0.09, with z along the axis of Vzz. These counts move charge from anions to cations, so they compare only between sites with like neighbours, and to about 0.03 electron. A positive imbalance makes Vzz more positive, but uneven p orbitals, which aren't counted, often outweigh it.", "At W and Sn, a coarser mesh of k-points may change the gradient by up to a quarter, or by 0.04 × 10²¹ V/m² where it is small."]}, "run_times": {"this_property": ["r²SCAN single point with electric field gradients (6 atoms, 3,888 k-points): 10 s on 16 vCPUs (AMD EPYC).", "r²SCAN single point with electric field gradients (6 atoms, 1,600 k-points): 18 s on 4 vCPUs (AMD EPYC).", "r²SCAN single point (6 atoms, 1,024 k-points): 17 s on 4 vCPUs (AMD EPYC).", "Together these used 5.0 vCPU-minutes."]}}